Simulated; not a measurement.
{"formula": "Sr2TeO5", "space_group": "Cmcm", "property": "electric field gradients and quadrupole couplings", "method": {"name": "r²SCAN", "program": "dft", "known_error": "In our tests on 74 crystals, 83 quadrupole couplings of various elements lay typically 10% from the measured ones, and within 25% four times in five, though small ones can be far off."}, "notes": ["The gradients are for atoms at rest. Vzz is the tensor's principal value of largest size. A coupling is the size of eQVzz/h, for the isotope's tabulated quadrupole moment Q (Stone, IAEA, INDC(NDS)-0833, 2021). A site's number counts its element's sites in the structure's order.", "Spin–orbit coupling is left out, which can move the gradients at and beside Te. In our tests it moved some heavy elements' by next to nothing, and Bi's in Bi₂Se₃ by over half.", "The remaining notes are on the crystal's structure and ground state.", "The gap in r²SCAN is typically 20 to 30% too narrow, by our tests."], "structure": {"cell": {"a": 4.074, "b": 12.224, "c": 10.902}, "sites": [["Sr", "8f", 0, 0.1398, 0.0753], ["Te", "4c", 0, 0.841, 0.25], ["O", "4c", 0, 0.3123, 0.25], ["O", "8f", 0, 0.0513, 0.627], ["O", "8f", 0, 0.2674, 0.6211]], "relaxed_in": "r²SCAN", "starting_structure": "a calculated one from the Alexandria database"}, "values": {"sites": {"Sr": {"Vzz_1e21_V_per_m2": -6.55, "asymmetry": 0.67, "isotope": "87Sr", "quadrupole_coupling_size_MHz": 48.3, "highest_NQR_line_MHz": 7.75}, "Te": {"Vzz_1e21_V_per_m2": 25.5, "asymmetry": 0.1}, "O1": {"Vzz_1e21_V_per_m2": 14.9, "asymmetry": 0.33, "Vzz_axis": "along a (towards a neighbouring Te)", "isotope": "17O", "quadrupole_coupling_size_MHz": 9.21, "highest_NQR_line_MHz": 2.71}, "O2": {"Vzz_1e21_V_per_m2": 12.3, "asymmetry": 0.23, "Vzz_axis": "towards a neighbouring Te", "isotope": "17O", "quadrupole_coupling_size_MHz": 7.64, "highest_NQR_line_MHz": 2.27}, "O3": {"Vzz_1e21_V_per_m2": 11.8, "asymmetry": 0.18, "Vzz_axis": "towards a neighbouring Te", "isotope": "17O", "quadrupole_coupling_size_MHz": 7.3, "highest_NQR_line_MHz": 2.18}}}, "ground_state": {"method": "r²SCAN", "program": "dft", "energy_above_hull_meV_per_atom": 120, "magnetic_order": "none"}, "notes_on_the_results": {"notes": ["By Löwdin's projections, O1's p orbital along the axis of Vzz holds 1.45 electrons, and the two across it 1.82 each on average; O2's p orbital along the axis of Vzz holds 1.46 electrons, and the two across it 1.79 each on average; O3's p orbital along the axis of Vzz holds 1.48 electrons, and the two across it 1.78 each on average. These counts move charge from anions to cations, so they compare only between sites with like neighbours, and to about 0.03 electron. In our tests such counts followed large changes of a gradient, but not always those of about 10%."]}, "run_times": {"this_property": ["r²SCAN single point with electric field gradients (16 atoms, 162 k-points): 24 s on 4 vCPUs (AMD EPYC).", "r²SCAN single point (16 atoms, 162 k-points): 33 s on 4 vCPUs (AMD EPYC).", "Together these used 3.8 vCPU-minutes."]}}